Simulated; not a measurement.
{"formula": "Ba2AlSi", "space_group": "Amm2", "property": "magnetic moments under pressure", "method": {"name": "r²SCAN, from cells of slightly less and more volume with the shape and atoms relaxed, at 0 K", "program": "dft", "known_error": "In our tests of r²SCAN on three strongly magnetic metals, the net moment's fall with pressure was within 12% of the measured one in two of them, but three times too small in YFe₂, and in 29 crystals whose d ln m/d ln V was 1 or more, another meta-GGA found no magnetic order in half, and typically differed by a factor of two in the rest."}, "caution": "The crystal's structure or ground state is in some doubt; see the notes after the results.", "structure": {"cell": {"a": 4.329, "b": 5.08, "c": 12.651}, "sites": [["Ba", "2a", 0, 0, 0], ["Ba", "2b", 0.5, 0, 0.281], ["Al", "2a", 0, 0, 0.6924], ["Si", "2b", 0.5, 0, 0.5799]], "relaxed_in": "r²SCAN", "starting_structure": "a calculated one from the Alexandria database"}, "values": {"log_moment_slope_with_log_volume": -0.16, "hydrostatic_bulk_modulus_GPa": 27.9}, "ground_state": {"method": "r²SCAN", "program": "dft", "energy_above_hull_meV_per_atom": 34, "magnetic_order": "ferromagnetic", "kind_of_order_is_decided_in_this_method": false}, "notes_on_the_results": {"notes": ["With 2% less and more volume (steps of 0.02 in ln V), and the shape and atoms relaxed, in the same magnetic order, the pressure changes by +0.58 and −0.53 GPa, which is a bulk modulus of 27.9 GPa. Each 1% of volume changes a by 0.25%, b by 0.25% and c by 0.50%.", "The integral of the spin density's size, which is 0.20 μB per atom, changes by +0.08% when squeezed and by −0.55% when stretched, so d ln m/d ln V is −0.16. The net moment changes by +0.001 and −0.006 μB per formula unit.", "The remaining notes are on the crystal's structure and ground state.", "The magnetic order is undecided, since no order with opposed spins was tried. DFT often gives a metal weak moments that the real one lacks, so this one's may not be real."]}, "run_times": {"this_property": ["r²SCAN relaxation in a fixed cell, 8 runs (4 atoms, 1,536 k-points, spin-polarised): from 23 s (1 step) to 85 s (4 steps) on 16 vCPUs, summing to 5.4 min."]}}